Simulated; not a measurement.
{"series": "the step Si–Si + H₂ → Si–H + H–Si, at the O vacancy of amorphous SiO₂ in a stack of amorphous SiO₂ on amorphous InGaZnO₄ (model 2), by its depth at interface 1, amorphous InGaZnO₄ under amorphous SiO₂", "what_changes": "its depth, and with it the local bonds and strain, which differ from site to site", "about": "These values are gathered from the members' own records, and the series may have further members that aren't given here. A pair of members is compared in the methods that have both. The methods disagree on it if two put it in opposite orders, each by more than any stated margin, and it's otherwise too close to tell if one is within that margin. Signs are counted likewise. A percentage is null where the mean size is within the margin. Agreement between methods doesn't show that they're right.", "quantities": [{"quantity": "the barrier from the start, in eV", "methods_and_checks": ["Plane-wave PAW DFT, with waves that fade out about a cutoff of 510 eV and end at 561, the one k-point (¼, ¼, ¼) and 0.01 eV of Gaussian smearing. A learned potential proposed each route, and r²SCAN and HSE06 each relaxed its ends and its elastic band, unless a member's note says otherwise. The other hybrids are single points on HSE06's path, and the other functionals on r²SCAN's. Each member has its own lowest route, so the partner atoms can differ, as well as what the series changes. A route has a start and an end. Each is this route's own local minimum, with the reactants or the products side by side, and their lowest form can lie well under it. A site alone was relaxed once from the clean stack's structure, with no search for lower forms. Against 10 measured activation energies of H₂'s reaction with dangling bonds and of the H's loss, with zero-point terms, HSE06 was 0.35 eV off on average (16% of their size). That missed our marks, but beat predicting no change between like cases. The others' mean misses were: HISS 0.36 eV (17%), r²SCAN 0.39 eV (18%). At the Si and Ge of a channel, its barriers counted from H₂ in the gas were on average 0.33 eV too low (21%), and its energies to free an H atom 0.48 eV too high (18%). Some of the measured barriers count from H₂ dissolved in the oxide, which could move that first error by 0.1 eV (6%) either way. Those are all in Si, SiGe, SiC or SiO₂, and no other material's, passivant's or step's energy was checked."], "members": [{"member": "at a depth of 1.8 Å (O204, which was bonded to four O)", "note": "In HSE06 an atom over 5 Å away moves by over 0.4 Å between the ends, so the energies may include a change in the stack itself.", "HSE06": 1.62, "HISS": 1.71, "r²SCAN": 1.56, "r²SCAN+rVV10": 1.55, "RPBE": 1.72}, {"member": "at a depth of 5.4 Å (O130, which was bonded to four O)", "note": "In HSE06 and r²SCAN an atom over 5 Å away moves by over 0.4 Å between the ends, so the energies may include a change in the stack itself.", "HSE06": 2.18, "HISS": 2.39, "r²SCAN": 2.11, "r²SCAN+rVV10": 2.12, "RPBE": 1.93}], "agreement": {"margin": 0.05, "all methods": {"on_each_member's_sign": {"agree": 2, "disagree": 0}, "on_each_pair's_order": {"agree": 1, "disagree": 0}}, "HISS against HSE06": {"on_each_member's_sign": {"agree": 2, "disagree": 0}, "on_each_pair's_order": {"agree": 1, "disagree": 0}, "mean_difference": 0.15, "mean_absolute_difference_as_percent_of_the_mean_size": 7.9, "mean_absolute_difference_in_changes_between_members_as_percent_of_their_mean_size": 21.4}, "r²SCAN against HSE06": {"on_each_member's_sign": {"agree": 2, "disagree": 0}, "on_each_pair's_order": {"agree": 1, "disagree": 0}, "mean_difference": -0.065, "mean_absolute_difference_as_percent_of_the_mean_size": 3.4, "mean_absolute_difference_in_changes_between_members_as_percent_of_their_mean_size": 1.8}, "r²SCAN+rVV10 against HSE06": {"on_each_member's_sign": {"agree": 2, "disagree": 0}, "on_each_pair's_order": {"agree": 1, "disagree": 0}, "mean_difference": -0.065, "mean_absolute_difference_as_percent_of_the_mean_size": 3.4, "mean_absolute_difference_in_changes_between_members_as_percent_of_their_mean_size": 1.8}, "RPBE against HSE06": {"on_each_member's_sign": {"agree": 2, "disagree": 0}, "on_each_pair's_order": {"agree": 1, "disagree": 0}, "mean_difference": -0.075, "mean_absolute_difference_as_percent_of_the_mean_size": 9.2, "mean_absolute_difference_in_changes_between_members_as_percent_of_their_mean_size": 62.5}}}, {"quantity": "the reverse barrier, in eV", "methods_and_checks": ["Plane-wave PAW DFT, with waves that fade out about a cutoff of 510 eV and end at 561, the one k-point (¼, ¼, ¼) and 0.01 eV of Gaussian smearing. A learned potential proposed each route, and r²SCAN and HSE06 each relaxed its ends and its elastic band, unless a member's note says otherwise. The other hybrids are single points on HSE06's path, and the other functionals on r²SCAN's. Each member has its own lowest route, so the partner atoms can differ, as well as what the series changes. A route has a start and an end. Each is this route's own local minimum, with the reactants or the products side by side, and their lowest form can lie well under it. A site alone was relaxed once from the clean stack's structure, with no search for lower forms. Against 10 measured activation energies of H₂'s reaction with dangling bonds and of the H's loss, with zero-point terms, HSE06 was 0.35 eV off on average (16% of their size). That missed our marks, but beat predicting no change between like cases. The others' mean misses were: HISS 0.36 eV (17%), r²SCAN 0.39 eV (18%). At the Si and Ge of a channel, its barriers counted from H₂ in the gas were on average 0.33 eV too low (21%), and its energies to free an H atom 0.48 eV too high (18%). Some of the measured barriers count from H₂ dissolved in the oxide, which could move that first error by 0.1 eV (6%) either way. Those are all in Si, SiGe, SiC or SiO₂, and no other material's, passivant's or step's energy was checked."], "members": [{"member": "at a depth of 1.8 Å (O204, which was bonded to four O)", "note": "In HSE06 an atom over 5 Å away moves by over 0.4 Å between the ends, so the energies may include a change in the stack itself.", "HSE06": 3.42, "HISS": 3.82, "r²SCAN": 3.38, "r²SCAN+rVV10": 3.39, "RPBE": 2.73}, {"member": "at a depth of 5.4 Å (O130, which was bonded to four O)", "note": "In HSE06 and r²SCAN an atom over 5 Å away moves by over 0.4 Å between the ends, so the energies may include a change in the stack itself.", "HSE06": 2.64, "HISS": 2.91, "r²SCAN": 2.57, "r²SCAN+rVV10": 2.55, "RPBE": 2.35}], "agreement": {"margin": 0.05, "all methods": {"on_each_member's_sign": {"agree": 2, "disagree": 0}, "on_each_pair's_order": {"agree": 1, "disagree": 0}}, "HISS against HSE06": {"on_each_member's_sign": {"agree": 2, "disagree": 0}, "on_each_pair's_order": {"agree": 1, "disagree": 0}, "mean_difference": 0.335, "mean_absolute_difference_as_percent_of_the_mean_size": 11.1, "mean_absolute_difference_in_changes_between_members_as_percent_of_their_mean_size": 16.7}, "r²SCAN against HSE06": {"on_each_member's_sign": {"agree": 2, "disagree": 0}, "on_each_pair's_order": {"agree": 1, "disagree": 0}, "mean_difference": -0.055, "mean_absolute_difference_as_percent_of_the_mean_size": 1.8, "mean_absolute_difference_in_changes_between_members_as_percent_of_their_mean_size": 3.8}, "r²SCAN+rVV10 against HSE06": {"on_each_member's_sign": {"agree": 2, "disagree": 0}, "on_each_pair's_order": {"agree": 1, "disagree": 0}, "mean_difference": -0.06, "mean_absolute_difference_as_percent_of_the_mean_size": 2.0, "mean_absolute_difference_in_changes_between_members_as_percent_of_their_mean_size": 7.7}, "RPBE against HSE06": {"on_each_member's_sign": {"agree": 2, "disagree": 0}, "on_each_pair's_order": {"agree": 1, "disagree": 0}, "mean_difference": -0.49, "mean_absolute_difference_as_percent_of_the_mean_size": 16.2, "mean_absolute_difference_in_changes_between_members_as_percent_of_their_mean_size": 51.3}}}, {"quantity": "the reaction energy, in eV", "methods_and_checks": ["Plane-wave PAW DFT, with waves that fade out about a cutoff of 510 eV and end at 561, the one k-point (¼, ¼, ¼) and 0.01 eV of Gaussian smearing. A learned potential proposed each route, and r²SCAN and HSE06 each relaxed its ends and its elastic band, unless a member's note says otherwise. The other hybrids are single points on HSE06's path, and the other functionals on r²SCAN's. Each member has its own lowest route, so the partner atoms can differ, as well as what the series changes. A route has a start and an end. Each is this route's own local minimum, with the reactants or the products side by side, and their lowest form can lie well under it. A site alone was relaxed once from the clean stack's structure, with no search for lower forms. Against 10 measured activation energies of H₂'s reaction with dangling bonds and of the H's loss, with zero-point terms, HSE06 was 0.35 eV off on average (16% of their size). That missed our marks, but beat predicting no change between like cases. The others' mean misses were: HISS 0.36 eV (17%), r²SCAN 0.39 eV (18%). At the Si and Ge of a channel, its barriers counted from H₂ in the gas were on average 0.33 eV too low (21%), and its energies to free an H atom 0.48 eV too high (18%). Some of the measured barriers count from H₂ dissolved in the oxide, which could move that first error by 0.1 eV (6%) either way. Those are all in Si, SiGe, SiC or SiO₂, and no other material's, passivant's or step's energy was checked."], "members": [{"member": "at a depth of 1.8 Å (O204, which was bonded to four O)", "note": "In HSE06 an atom over 5 Å away moves by over 0.4 Å between the ends, so the energies may include a change in the stack itself.", "HSE06": -1.8, "HISS": -2.11, "r²SCAN": -1.82, "r²SCAN+rVV10": -1.84, "RPBE": -1.01}, {"member": "at a depth of 5.4 Å (O130, which was bonded to four O)", "note": "In HSE06 and r²SCAN an atom over 5 Å away moves by over 0.4 Å between the ends, so the energies may include a change in the stack itself.", "HSE06": -0.46, "HISS": -0.52, "r²SCAN": -0.46, "r²SCAN+rVV10": -0.43, "RPBE": -0.42}], "agreement": {"margin": 0.05, "all methods": {"on_each_member's_sign": {"agree": 2, "disagree": 0}, "on_each_pair's_order": {"agree": 1, "disagree": 0}}, "HISS against HSE06": {"on_each_member's_sign": {"agree": 2, "disagree": 0}, "on_each_pair's_order": {"agree": 1, "disagree": 0}, "mean_difference": -0.185, "mean_absolute_difference_as_percent_of_the_mean_size": 16.4, "mean_absolute_difference_in_changes_between_members_as_percent_of_their_mean_size": 18.7}, "r²SCAN against HSE06": {"on_each_member's_sign": {"agree": 2, "disagree": 0}, "on_each_pair's_order": {"agree": 1, "disagree": 0}, "mean_difference": -0.01, "mean_absolute_difference_as_percent_of_the_mean_size": 0.9, "mean_absolute_difference_in_changes_between_members_as_percent_of_their_mean_size": 1.5}, "r²SCAN+rVV10 against HSE06": {"on_each_member's_sign": {"agree": 2, "disagree": 0}, "on_each_pair's_order": {"agree": 1, "disagree": 0}, "mean_difference": -0.005, "mean_absolute_difference_as_percent_of_the_mean_size": 3.1, "mean_absolute_difference_in_changes_between_members_as_percent_of_their_mean_size": 5.2}, "RPBE against HSE06": {"on_each_member's_sign": {"agree": 2, "disagree": 0}, "on_each_pair's_order": {"agree": 1, "disagree": 0}, "mean_difference": 0.415, "mean_absolute_difference_as_percent_of_the_mean_size": 36.7, "mean_absolute_difference_in_changes_between_members_as_percent_of_their_mean_size": 56.0}}}, {"quantity": "the top's height over the separated reactants, with the site neutral, any molecule in the gas and any carrier at the band edge of amorphous InGaZnO₄, in eV", "methods_and_checks": ["Plane-wave PAW DFT, with waves that fade out about a cutoff of 510 eV and end at 561, the one k-point (¼, ¼, ¼) and 0.01 eV of Gaussian smearing. A learned potential proposed each route, and r²SCAN and HSE06 each relaxed its ends and its elastic band, unless a member's note says otherwise. The other hybrids are single points on HSE06's path, and the other functionals on r²SCAN's. Each member has its own lowest route, so the partner atoms can differ, as well as what the series changes. A route has a start and an end. Each is this route's own local minimum, with the reactants or the products side by side, and their lowest form can lie well under it. A site alone was relaxed once from the clean stack's structure, with no search for lower forms. Against 10 measured activation energies of H₂'s reaction with dangling bonds and of the H's loss, with zero-point terms, HSE06 was 0.35 eV off on average (16% of their size). That missed our marks, but beat predicting no change between like cases. The others' mean misses were: HISS 0.36 eV (17%), r²SCAN 0.39 eV (18%). At the Si and Ge of a channel, its barriers counted from H₂ in the gas were on average 0.33 eV too low (21%), and its energies to free an H atom 0.48 eV too high (18%). Some of the measured barriers count from H₂ dissolved in the oxide, which could move that first error by 0.1 eV (6%) either way. Those are all in Si, SiGe, SiC or SiO₂, and no other material's, passivant's or step's energy was checked."], "members": [{"member": "at a depth of 1.8 Å (O204, which was bonded to four O)", "note": "In HSE06 an atom over 5 Å away moves by over 0.4 Å between the ends, so the energies may include a change in the stack itself.", "HSE06": 1.78, "HISS": 1.82, "r²SCAN": 1.65, "r²SCAN+rVV10": 1.54, "RPBE": 2.16}, {"member": "at a depth of 5.4 Å (O130, which was bonded to four O)", "note": "In HSE06 and r²SCAN an atom over 5 Å away moves by over 0.4 Å between the ends, so the energies may include a change in the stack itself.", "HSE06": 2.57, "HISS": 2.71, "r²SCAN": 2.41, "r²SCAN+rVV10": 2.31, "RPBE": 2.68}], "agreement": {"margin": 0.05, "all methods": {"on_each_member's_sign": {"agree": 2, "disagree": 0}, "on_each_pair's_order": {"agree": 1, "disagree": 0}}, "HISS against HSE06": {"on_each_member's_sign": {"agree": 2, "disagree": 0}, "on_each_pair's_order": {"agree": 1, "disagree": 0}, "mean_difference": 0.09, "mean_absolute_difference_as_percent_of_the_mean_size": 4.1, "mean_absolute_difference_in_changes_between_members_as_percent_of_their_mean_size": 12.7}, "r²SCAN against HSE06": {"on_each_member's_sign": {"agree": 2, "disagree": 0}, "on_each_pair's_order": {"agree": 1, "disagree": 0}, "mean_difference": -0.145, "mean_absolute_difference_as_percent_of_the_mean_size": 6.7, "mean_absolute_difference_in_changes_between_members_as_percent_of_their_mean_size": 3.8}, "r²SCAN+rVV10 against HSE06": {"on_each_member's_sign": {"agree": 2, "disagree": 0}, "on_each_pair's_order": {"agree": 1, "disagree": 0}, "mean_difference": -0.25, "mean_absolute_difference_as_percent_of_the_mean_size": 11.5, "mean_absolute_difference_in_changes_between_members_as_percent_of_their_mean_size": 2.5}, "RPBE against HSE06": {"on_each_member's_sign": {"agree": 2, "disagree": 0}, "on_each_pair's_order": {"agree": 1, "disagree": 0}, "mean_difference": 0.245, "mean_absolute_difference_as_percent_of_the_mean_size": 11.3, "mean_absolute_difference_in_changes_between_members_as_percent_of_their_mean_size": 34.2}}}]}